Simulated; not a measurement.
{"formula": "Eu5Pt2", "space_group": "C2/c", "property": "plasma frequency and Fermi velocity", "method": {"name": "r²SCAN", "program": "The DFT code and BoltzTraP2 26.3.1", "known_error": "In our tests on 28 metals, its plasma frequencies missed the measured ones by 13% in the median and were mostly too high, most of all in the magnets Fe and FeSn, at 1.7 and 2.6 times the measured."}, "notes": ["BoltzTraP2 interpolated the bands from 1020 irreducible k-points. The sums over the Fermi surface are at 300 K, without spin–orbit coupling. The plasma frequency is Drude's, unscreened. All electrons are taken to have one mean free path λ, which isn't calculated. Correlations that make electrons heavier are left out.", "These are the figures of the magnetic order that is given, and can change much with that order.", "The remaining notes are on the crystal's structure and ground state.", "r²SCAN puts Eu's filled 4f levels too high, which narrows the gap of a compound of divalent Eu or closes it, and its volume can be 5% too small.", "r²SCAN can choose the wrong magnetic order in a metal."], "values": {"plasma_frequency_eV": 1.63, "rms_fermi_velocity_1e5_m_per_s": 2.0, "resistivity_times_mean_free_path_1e-16_ohm_m2": 43.5, "lowest_plasma_frequency_eV": 1.49, "highest_plasma_frequency_eV": 1.74, "resistivity_times_mean_free_path_along_best_axis_1e-16_ohm_m2": 39.6, "resistivity_times_mean_free_path_along_worst_axis_1e-16_ohm_m2": 51.1, "spin_polarisation_of_current_percent": -24}, "structure": {"cell": {"a": 16.604, "b": 6.787, "c": 7.738, "beta": 97.31}, "sites": [["Eu", "4e", 0, 0.076, 0.25], ["Eu", "8f", 0.0906, 0.3906, 0.9201], ["Eu", "8f", 0.2182, 0.0754, 0.3198], ["Pt", "8f", 0.1092, 0.2084, 0.5803]], "relaxed_in": "r²SCAN", "starting_structure": "a calculated one from the Materials Project"}, "ground_state": {"method": "r²SCAN", "program": "dft", "energy_above_hull_meV_per_atom": 0, "magnetic_order": "ferromagnetic"}, "notes_on_the_results": {"notes": ["The plasma frequency is 1.74 eV along b, 1.65 at 12° from [10−1] and 1.49 at 29° from [101], with a root mean square of 1.63.", "The resistivity times λ is 39.6 × 10⁻¹⁶ Ω m² along b, 41.4 at 19° from [10−1] and 51.1 at 22° from [101], with a harmonic mean of 43.5.", "The mean plasma frequency is 1.00 eV for the majority spin and 1.28 eV for the minority spin, which add in squares. In these sums the two spins have 0.60 and 0.18 states per eV and atom, with root-mean-square velocities of 1.41 and 3.26 × 10⁵ m/s. With one relaxation time, the current's spin polarisation is 24%, in favour of the minority spin."]}, "run_times": {"this_property": ["r²SCAN single point with band energies, 16 runs (14 atoms, 240 k-points, spin-polarised): from 77 s (bands at 57 k-points) to 2.3 min (bands at 160 k-points) on 16 vCPUs (AMD EPYC), summing to 30 min.", "BoltzTraP2, band interpolation and Boltzmann transport, 4 runs (14 atoms): from 7 s (58 bands, 57 irreducible k-points) to 14 s (59 bands, 1,020 irreducible k-points) on 4 vCPUs (Intel Xeon), summing to 38 s.", "Together these used 8.0 vCPU-hours."]}}